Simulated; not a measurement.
{"formula": "La4GeAs2Te", "space_group": "P2/m", "property": "electric field gradients and quadrupole couplings", "method": {"name": "r²SCAN+rVV10", "program": "dft", "known_error": "In our tests on 74 crystals, 83 quadrupole couplings of various elements lay typically 10% from the measured ones, and within 25% four times in five, though small ones can be far off."}, "notes": ["The gradients are for atoms at rest. Vzz is the tensor's principal value of largest size. A coupling is the size of eQVzz/h, for the isotope's tabulated quadrupole moment Q (Stone, IAEA, INDC(NDS)-0833, 2021). A site's number counts its element's sites in the structure's order.", "Spin–orbit coupling is left out, which can move the gradients at and beside Te. In our tests it moved some heavy elements' by next to nothing, and Bi's in Bi₂Se₃ by over half."], "caution": "Some of these results are doubtful; see the notes after them.", "structure": {"cell": {"a": 7.68, "b": 4.415, "c": 7.69, "beta": 109.18}, "sites": [["La", "2m", 0.264, 0, 0.7663], ["La", "2n", 0.2563, 0.5, 0.2438], ["Ge", "1a", 0, 0, 0], ["As", "1e", 0.5, 0.5, 0], ["As", "1g", 0.5, 0, 0.5], ["Te", "1f", 0, 0.5, 0.5]], "relaxed_in": "r²SCAN+rVV10", "starting_structure": "a calculated one from the Alexandria database"}, "values": {"sites": {"La1": {"Vzz_1e21_V_per_m2": -3.9, "asymmetry": 0.08, "isotope": "139La", "quadrupole_coupling_size_MHz": 19.4, "highest_NQR_line_MHz": 4.16}, "La2": {"Vzz_1e21_V_per_m2": 2.77, "asymmetry": 0.19, "isotope": "139La", "quadrupole_coupling_size_MHz": 13.8, "highest_NQR_line_MHz": 2.94}, "Ge": {"Vzz_1e21_V_per_m2": -1.98, "asymmetry": 0.85, "isotope": "73Ge", "quadrupole_coupling_size_MHz": 9.39, "highest_NQR_line_MHz": 1.47}, "As1": {"Vzz_1e21_V_per_m2": 0.91, "asymmetry": 0.92, "Vzz_axis": "at 48° to its shortest bond (to La)", "isotope": "75As", "quadrupole_coupling_size_MHz": 6.85, "highest_NQR_line_MHz": 3.88}, "As2": {"Vzz_1e21_V_per_m2": -0.84, "asymmetry": 0.93, "Vzz_axis": "at 46° to its shortest bond (to La)", "isotope": "75As", "quadrupole_coupling_size_MHz": 6.3, "highest_NQR_line_MHz": 3.57}, "Te": {"Vzz_1e21_V_per_m2": -3.27, "asymmetry": 0.04}}}, "ground_state": {"method": "r²SCAN+rVV10", "program": "dft", "energy_above_hull_meV_per_atom": 28, "magnetic_order": "none"}, "notes_on_the_results": {"notes": ["By Löwdin's projections, As1's p orbital along the axis of Vzz holds 1.33 electrons, and the two across it 1.32 each on average; As2's p orbital along the axis of Vzz holds 1.32 electrons, and the two across it 1.32 each on average. These counts move charge from anions to cations, so they compare only between sites with like neighbours, and to about 0.03 electron. In our tests an imbalance of under 0.2 electron followed the gradient poorly.", "At La1, La2, Ge and Te, a coarser mesh of k-points may change the gradient by up to a quarter, or by 0.04 × 10²¹ V/m² where it is small.", "Where the asymmetry is near 1, Vzz's sign and axis say little."]}, "run_times": {"this_property": ["r²SCAN+rVV10 single point with electric field gradients, 2 runs (8 atoms): 24 s (784 k-points) and 51 s (1,620 k-points) on 16 vCPUs (AMD EPYC).", "r²SCAN+rVV10 single point (8 atoms, 384 k-points): 18 s on 16 vCPUs (AMD EPYC).", "Together these used 25 vCPU-minutes."]}}